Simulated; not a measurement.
{"formula": "NdMn6Ge6", "space_group": "P6/mmm", "property": "magnetic moments under pressure", "method": {"name": "r²SCAN, from cells of slightly less and more volume with the shape and atoms relaxed, at 0 K", "program": "our DFT code", "known_error": "In our tests of r²SCAN on three strongly magnetic metals, the net moment's fall with pressure was within 12% of the measured one in two of them, but three times too small in YFe₂, and in 29 crystals whose d ln m/d ln V was 1 or more, another meta-GGA found no magnetic order in half, and typically differed by a factor of two in the rest; none of those tests used our PAW files with 4f in the core."}, "notes": ["r²SCAN can give V, Cr or Mn moments that are too large, or that the real metal lacks, and may then make it far too soft. In one test, on ten metals in which a third or more of the atoms were of those elements and had at least 1 μB, three bulk moduli were 24 to 43% below the measured ones, and the rest within 18%.", "The remaining notes are on the crystal's structure and ground state.", "Nd is calculated as trivalent, with its 4f electrons held in the core, so their moment and levels are left out. Its PAW file is pslibrary's, regenerated with an added f projector that was set by agreement with VASP.", "r²SCAN can give a metal moments that are too large, or that the real one lacks, and can choose the wrong order."], "caution": "The crystal's structure or ground state is in some doubt; see the notes after the results.", "values": {"log_moment_slope_with_log_volume": 1.22, "hydrostatic_bulk_modulus_GPa": 119}, "structure": {"cell": {"a": 5.229, "c": 8.199}, "sites": [["Nd", "1a", 0, 0, 0], ["Mn", "6i", 0.5, 0, 0.2532], ["Ge", "2c", "1/3", "2/3", 0], ["Ge", "2d", "1/3", "2/3", 0.5], ["Ge", "2e", 0, 0, 0.3476]], "relaxed_in": "r²SCAN", "starting_structure": "a calculated one from the Materials Project"}, "ground_state": {"method": "r²SCAN", "program": "our DFT code", "energy_above_hull_meV_per_atom": 90, "magnetic_order_without_4f_moments": "antiferromagnetic", "kind_of_order_is_decided_in_this_method": false}, "notes_on_the_results": {"notes": ["With 2% less and more volume (steps of 0.02 in ln V), and the shape and atoms relaxed, in the same magnetic order, the pressure changes by +2.60 and −2.14 GPa, which is a bulk modulus of 119 GPa. Each 1% of volume changes a by 0.37% and c by 0.26%.", "The integral of the spin density's size, which is 1.33 μB per atom, changes by −2.14% when squeezed and by +2.74% when stretched, so d ln m/d ln V is 1.22.", "The remaining notes are on the crystal's structure and ground state.", "The magnetic order is undecided, since the lowest states are too close to rank with confidence."]}, "run_times": {"this_property": ["Our DFT code, r²SCAN relaxation in a fixed cell, 7 runs (26 atoms, 300 k-points, spin-polarised): from 47 s (1 step) to 80 s (3 steps) on 16 vCPUs (AMD EPYC), summing to 7.2 min."]}}